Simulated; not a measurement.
{"formula": "KCl", "space_group": "Fm-3m", "property": "the elastic constants, and the bulk, shear and Young's moduli", "method": {"name": "small strains, starting from the crystal as relaxed in rVV10", "program": "VASP 6.6.1", "run_in": "rVV10", "as_run": ["VASP strained the relaxed crystal, in rVV10."], "in_general": "The cell is strained slightly along each independent direction, its atoms are relaxed, and the elastic constants are read from the stresses, in the ground state's own method and magnetic order. The moduli are Hill's means for a dense polycrystal at 0 K. They say how a perfect crystal gives at first, and nothing of when it yields or breaks. Our DFT code, VASP or ABINIT gives the forces and stresses, and our own scripts fit the constants to them. Outside our DFT code they also relax the atoms, and they correct VASP's stress for its cutoff."}, "notes": ["VASP strained the relaxed crystal, in rVV10."], "caution": "Some of these results are doubtful; see the notes after them.", "values": {"bulk_modulus_in_GPa": 21, "shear_modulus_in_GPa": 11, "Young's_modulus_in_GPa": 28}, "structure": {"cell": {"a": 6.237}, "sites": [["K", "4a", 0, 0, 0], ["Cl", "4b", 0.5, 0.5, 0.5]], "relaxed_in": "rVV10", "starting_structure": "a measured one from the Crystallography Open Database"}, "notes_on_the_results": {"notes": ["Elastic constants in GPa (atoms relaxed under strains of about 1%): C₁₁ = 52.5, C₁₂ = 5.7, C₄₄ = 6.1.", "A polycrystal, by Hill's mean: bulk modulus 21.3 GPa, shear modulus 10.8 GPa, Young's modulus 27.8 GPa, Poisson's ratio 0.28. The crystal is so anisotropic that the mean is only a rough guide, since Reuss's and Voigt's bounds put the shear modulus between 8.6 and 13.0 GPa."]}, "run_times": {"this_calculation": ["The learned potential PET-OMat, finite-difference Hessian to precondition DFT's relaxation, 2 runs (2 atoms): 1 s each on 4 vCPUs (AMD EPYC).", "VASP, rVV10 relaxation in a fixed cell for the elastic constants, 2 runs (2 atoms, 7×7×7 k-mesh, 1 step): 24 to 27 s each on 16 vCPUs (Intel Xeon).", "Together these used 14 vCPU-minutes."]}}